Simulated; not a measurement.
{"formula": "AgGaS2", "space_group": "Pna2_1", "property": "point defect", "of": {"defect": "Ag on Ga's site"}, "method": {"name": "r²SCAN supercell at one k-point, searched from several starting structures in PBEsol, corrected for its size, and set against HSE06's band edges", "program": "VASP 6.6.1, with our DFT code for the band edges and the permittivity, and pydefect 0.10.1 for the correction"}, "notes": ["Charges from +2 to −4 were calculated, in a supercell of 64 atoms whose images lie 12.3 Å apart. There, at one mean-value k-point, away from Γ, VASP relaxed 22 defect structures with PBEsol, and then, with r²SCAN, the best at each charge that the defect held. A relaxation stops, often at its first step in the second functional, once it is predicted to gain under 4 meV more in the first or 8 meV in the second, and that gain is counted. One that runs out of steps may have up to 50 meV left. The size correction (after Kumagai and Oba) uses a static permittivity of 8.7 to 9.1 by axis.", "Where Ag has a partly filled d or f shell, its levels are less sure, since r²SCAN misplaces such a shell.", "Each charge's spin was chosen at a k-point that splits degenerate levels, and in PBEsol unless another came close there, so a higher one may be the true one. Only the nearest neighbours are listed, so longer bonds may be left out.", "The remaining notes are on the crystal's structure and ground state.", "r²SCAN puts Cu's and Ag's filled d levels too high, so such a compound's gap is typically 0.6 to 1.1 eV too narrow, and can close."], "caution": "Some of these results are doubtful; see the notes after them.", "structure": {"cell": {"a": 6.631, "b": 8.043, "c": 6.478}, "sites": [["Ag", "4a", 0.0856, 0.1263, 0], ["Ga", "4a", 0.0689, 0.6261, 0.008], ["S", "4a", 0.0589, 0.6083, 0.6545], ["S", "4a", 0.1001, 0.1404, 0.6097]], "relaxed_in": "r²SCAN", "starting_structure": "a guess, made by putting other elements into another crystal's structure, and relaxing or resizing it with learned potentials"}, "values": {"host_band_gap_eV": 2.38, "stable_charges": null, "transition_levels": [{"charges": "0/-1", "above_valence_band_eV": null, "below_conduction_band_eV": null}, {"charges": "-1/-2", "above_valence_band_eV": 1.53, "below_conduction_band_eV": 0.85}], "formation_energy_with_fermi_level_at_valence_band_top_eV": {"0": null, "-1": 2.16, "-2": 3.69}, "formation_energy_with_fermi_level_in_mid_gap_eV": 0.97, "growth_for_these_energies": {"favours_the_defect": "most", "chemical_potentials_from_elements_at_0_K_eV": {"Ag": -0.17, "Ga": -2.28}, "in_equilibrium_with": ["solid Ag₉GaS₆ (structure by analogy)", "solid AgS₂ (structure by analogy)"]}, "opposite_growth": {"chemical_potentials_from_elements_at_0_K_eV": {"Ag": 0.0, "Ga": -0.58}, "in_equilibrium_with": ["solid GaS from the Materials Project"], "adds_to_formation_energy_eV": 1.53}, "unpaired_electrons": {"0": 2, "-1": 1, "-2": 0}}, "ground_state": {"method": "r²SCAN", "program": "our DFT code", "energy_above_hull_meV_per_atom": 0, "magnetic_order": "none"}, "notes_on_the_results": {"notes": ["Aligned by the mean electrostatic potential, HSE06's valence-band top lies 0.48 eV below r²SCAN's, and its conduction-band bottom 0.22 eV above r²SCAN's, whose gap is 1.68 eV with the supercell's settings. Unless it is said below, a deep level stays put while those edges move, so its depth changes by that edge's shift.", "It isn't known whether the defect can turn positive.", "At a charge of −2, it has 4 S at 2.50 Å, where Ga had 4 S at 2.29 Å. At a charge of −1, with one unpaired electron and 52% of the atoms' spin on one Ag and three S, it has 4 S at 2.46 to 2.50 Å, where Ga had 4 S at 2.29 Å. At a charge of 0, with two unpaired electrons and 46% of the atoms' spin on one Ag and three S, it has 4 S at 2.45 to 2.48 Å, where Ga had 4 S at 2.29 Å.", "The following capture's numbers are only for information, and aren't settled, since the energy of one of its two charges isn't. At a charge of 0 the defect can capture an electron from the conduction-band bottom, which frees 1.47 eV. The atoms then move, by 2.7 amu^½ Å in mass-weighted distance, and give 0.13 eV to phonons, so the emission peaks at 1.34 eV. Of that relaxation, 0.07 eV is the correction for the cell's size, mostly for the ions' polarisation beyond it. The motion and its forces are only those within the cell. They relax too little within the cell for the phonons' energy to be told from noise, but by a classical estimate the band is 0.20 eV wide at half its height at 300 K. As it came, that energy is 30 meV, for a Huang–Rhys factor of 4.4, which is only for information. The two states' parabolas cross 3.4 eV up, which is the classical barrier to capture without light. Any error in HSE06's gap passes into these energies. This isn't the light of a transition within Ag's own d or f shells, which wasn't calculated. With so little relaxation the barrier can't be told from noise either. In our tests in GaN, this method's emission peaks were 0.15 to 0.9 eV too low.", "This method gives each carrier all of its band edge's move from r²SCAN to HSE06, or none of it, though a carrier may really take a part. Carriers that several atoms near the defect share are given none, which may leave the calculated state too low at a charge of +2, +1, 0 and −1. Carriers in a wide orbital are given all of it, which raises the calculated state by 1.4 eV at a charge of +2 and 0.5 eV at +1, and may be too much. So the energy at a charge of +2, +1 or 0 turns on that, and isn't settled. That leaves the list of stable charges and the level (0/−1) unsettled.", "These numbers aren't settled, and are only for information. The charges that came out stable are 0, −1 and −2. With the Fermi level at the valence-band top, the formation energy came out at 2.09 eV at a charge of +2, 1.31 eV at +1 and 1.25 eV at 0. Counted from the valence-band top, the runs put the level (0/−1) at 0.91 eV.", "With the Fermi level less than 0.54 eV below the conduction-band bottom its energy is below zero, so it would form until it had pushed the Fermi level back.", "Another form of this crystal is 3 meV per atom lower, so this one may be unstable to a distortion that this supercell can't hold."], "on_the_method": {"known_error": "This sort of defect wasn't checked systematically, but donors' levels deeper than 0.1 eV were 0.4 eV from measured ones on average, and anion vacancies' 0.6 eV; formation energies were 0.5 eV off for Schottky and Frenkel pairs, nearly all in halides, and a like calculation of neutral oxygen vacancies was 0.8 eV off."}}, "run_times": {"this_property": ["Our DFT code, r²SCAN single point (16 atoms, 36 k-points): 17 s on 4 vCPUs (AMD EPYC).", "Our DFT code, HSE06 single point with band energies (16 atoms, 36 k-points, bands at 1 k-point): 1.8 min on 16 vCPUs (AMD EPYC).", "Our DFT code, r²SCAN single point with band energies (16 atoms, 64 k-points, bands at 4 k-points): 21 s on 4 vCPUs (AMD EPYC).", "Our DFT code, r²SCAN DFPT Γ-point phonons, permittivity and Born charges with their ground state (16 atoms, 48 k-points, further k-points of its own for the field's response): 1.9 min on 16 vCPUs (AMD EPYC).", "pydefect, finite-size charge corrections, 35 runs: 2 to 3 s each on 4 vCPUs (Intel Xeon), summing to 72 s.", "Its runs, timed or not, include those on the perfect crystal, and any on an element, but not those behind its hull of competing phases."]}}